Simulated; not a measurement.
{"formula": "C16H12MnN2O4", "space_group": "P-1", "property": "effective masses", "method": {"name": "r²SCAN+rVV10 without spin–orbit coupling or phonons, as the bare bands' conductivity masses, averaged over each edge's carriers at 300 K", "program": "The DFT code and BoltzTraP2 26.3.1", "known_error": "We have no test on magnets or on bands as narrow as its holes', whose masses depend strongly on the functional, and whose real carriers often hop as small polarons."}, "notes": ["A carrier's mass is the harmonic mean over directions.", "The distance to the next band is the least at one k-point, among the states within 0.1 eV of the edge.", "The moments are held in their order, which a real crystal may have lost at 300 K. Another order, even of nearly the same energy, can halve or double a heavy mass.", "Values are capped at 50 mₑ. A heavier mass is only rough, and the interpolation's noise can make it far too light.", "The remaining notes are on the crystal's structure and ground state.", "Without a U, the gap in r²SCAN+rVV10 of a compound with moments on an open d shell can be several times too narrow.", "r²SCAN+rVV10 can choose the wrong magnetic order, or give one to a crystal that really has none."], "caution": "Some of these results are doubtful; see the notes after them.", "structure": {"cell": {"a": 4.914, "b": 7.838, "c": 9.495, "alpha": 69.05, "beta": 79.76, "gamma": 74.23}, "sites": [["N", "2i", 0.0412, 0.8127, 0.8503], ["H", "2i", 0.0746, 0.5218, 0.5915], ["H", "2i", 0.136, 0.7397, 0.3512], ["H", "2i", 0.2514, 0.5176, 0.1716], ["H", "2i", 0.2754, 0.3137, 0.0172], ["H", "2i", 0.3557, 0.9262, 0.7035], ["H", "2i", 0.3944, 0.1827, 0.5214], ["Mn", "1a", 0, 0, 0], ["C", "2i", 0.059, 0.607, 0.6619], ["C", "2i", 0.1216, 0.415, 0.2068], ["C", "2i", 0.1286, 0.3068, 0.1175], ["C", "2i", 0.2203, 0.8297, 0.7248], ["C", "2i", 0.2317, 0.7355, 0.623], ["C", "2i", 0.3385, 0.7696, 0.3529], ["C", "2i", 0.4111, 0.7751, 0.4806], ["C", "2i", 0.5027, 0.8167, 0.2027], ["O", "2i", 0.2487, 0.1601, 0.8092], ["O", "2i", 0.3783, 0.8282, 0.0924]], "relaxed_in": "r²SCAN+rVV10", "starting_structure": "a measured one from the Crystallography Open Database"}, "values": {"electron_mass_mₑ": 2.1, "electron_masses_by_direction_mₑ": {"at 13° from the normal to the ab plane": 1.7, "at 14° from a": 1.9, "at 15° from the normal to the ac plane": 3.3}, "electron_mass_within_layers_mₑ": 1.9, "electron_density_of_states_mass_mₑ": 2.1, "effective_density_of_conduction_states_at_300_K_per_cm3": 7.4e+19, "distance_to_the_next_conduction_band_of_its_spin_eV": 0.27, "hole_mass_mₑ": "over 50", "hole_masses_by_direction_mₑ": {"at 5° from c": 31, "at 23° from a": "over 50", "at 13° from [1−10]": "over 50"}, "hole_mass_within_layers_mₑ": "over 50", "hole_density_of_states_mass_mₑ": 16, "effective_density_of_valence_states_at_300_K_per_cm3": 1.7e+21, "distance_to_the_next_valence_band_of_its_spin_eV": 0.1}, "ground_state": {"method": "r²SCAN+rVV10", "program": "dft", "energy_above_hull_meV_per_atom": 219, "magnetic_order": "antiferromagnetic"}, "notes_on_the_results": {"notes": ["Holes: 31.3 mₑ at 5° from c, 230 at 23° from a and 570 at 13° from [1−10], with a harmonic mean of 79. Within the layers the mass runs from 31.4 mₑ at 4° from c to 250 at 6° from a, with a harmonic mean of 56, or 38.5 with the heavier counted as 50. Their density-of-states mass, with all bands and valleys, is 16.4 mₑ. At the edge's own wavevector, the next band of its spin lies 0.15 eV lower. Among the states within 0.1 eV of the edge, that vertical distance falls to about 0.10 eV.", "The gap of these bands, 1.16 eV, is well under HSE06's, 2.66, so their edges may be other states than the real ones, or have other shapes.", "The magnetic cell is twice as large as the crystal's primitive cell. That folds the bands, so the next band can be the same one, brought from another wavevector.", "The remaining notes are on the crystal's structure and ground state.", "Its volume ends 5% smaller than in the measured structure from which it began. The calculation leaves out thermal and zero-point expansion."]}, "run_times": {"this_property": ["r²SCAN+rVV10 single point with band energies, 6 runs (70 atoms, 72 k-points, spin-polarised): from 34 s (bands at 1 k-point) to 3.2 min (bands at 292 k-points) on 16 vCPUs (AMD EPYC), summing to 12 min.", "BoltzTraP2, band interpolation and Boltzmann transport (70 atoms, 10 bands, 531 irreducible k-points): 4 s on 4 vCPUs (Intel Xeon).", "Together these used 3.2 vCPU-hours."]}}